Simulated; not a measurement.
{"formula": "KH3Se2O6", "space_group": "Pbcn", "property": "an insulator's quasiparticle gap, as photoemission measures it", "method": {"name": "G₀W₀, starting from the crystal as relaxed in r²SCAN+rVV10", "program": "dft", "settings": {"start": "HSE06"}, "as_run": ["G₀W₀ from HSE06, by the DFT code, on the structure that r²SCAN+rVV10 relaxed in the DFT code, with the screening's full dependence on frequency and without spin–orbit coupling or phonons."], "by_quantity": ["band gap, least direct gap: G₀W₀ from HSE06"], "in_general": "One step of many-body perturbation theory corrects a starting functional's band edges for screened exchange and correlation. Excitons, phonons and spin–orbit coupling, which usually lower absorption edges, are left out. Started from r²SCAN it averaged 0.1 eV above 24 simple solids' measured gaps, and started from HSE06 0.3, scattering by 0.2. From r²SCAN, shallow filled d levels left gaps too narrow, by 1.4 eV in CuCl and 0.5 in ZnO, probably partly because our basis is incomplete. The DFT code calculates the quasiparticle levels. Our own scripts extrapolate them in plane waves and k-points, interpolate the corrections onto the crystal's denser bands, and for heavy atoms may estimate spin–orbit coupling from its effect in r²SCAN.", "caveats": ["In the real crystal, the H of each of the shortest hydrogen bonds lies in one of two places at random. Here it lies midway between them."]}, "notes": ["G₀W₀ from HSE06, by the DFT code, on the structure that r²SCAN+rVV10 relaxed in the DFT code, with the screening's full dependence on frequency and without spin–orbit coupling or phonons."], "caution": "Some of these results are doubtful; see the notes after them.", "structure": {"cell": {"a": 15.927, "b": 6.075, "c": 6.246}, "sites": [["K", "4c", 0, 0.1815, 0.25], ["H", "4c", 0, 0.62, 0.25], ["H", "8d", 0.1751, 0.0649, 0.5356], ["Se", "8d", 0.1505, 0.3208, 0.7971], ["O", "8d", 0.0638, 0.3894, 0.6443], ["O", "8d", 0.1124, 0.1091, 0.9359], ["O", "8d", 0.2103, 0.1889, 0.5973]], "relaxed_in": "r²SCAN+rVV10", "starting_structure": "a calculated one from the Materials Project"}, "values": {"band_gap_by_G₀W₀_from_HSE06_in_eV": 8.02, "least_direct_gap_by_G₀W₀_from_HSE06_in_eV": 8.02, "excess_of_the_least_direct_gap_over_the_band_gap_by_G₀W₀_from_HSE06_in_eV": 0}, "notes_on_the_results": {"notes": ["Band gap by G₀W₀: 8.02 eV, direct, at Γ. Other k-points, in another valley or along a flat band, lie so near an edge in energy that whether the gap is direct is too close to tell. Taken at face value, the valence band is 0.03 eV lower at the zone-boundary point k = (0, 0.5, 0) than at Γ. Here k is in the reciprocal axes of the conventional cell.", "In HSE06, G₀W₀'s two edge states lie 6.08 eV apart. With bare exact exchange in place of HSE06's exchange and correlation they would lie 13.9 eV apart, so screening takes back 5.8 eV. The quasiparticles' weights Z are 0.82 at the top and 0.85 at the bottom.", "Convergence: 12 k-points, with the screening and the empty bands cut off at 100 eV, give an unconverged 7.71 eV. Extrapolating the mesh, from 4 and 12 points, changes that by −0.01 eV. Extrapolating the basis, by runs with harder PAW files and cutoffs of up to 260 eV on a coarser mesh, from r²SCAN, and by a remainder that is fitted to higher cutoffs in small cells, changes it by +0.32 eV. The numerical error is about ±0.07 eV, mostly from the basis.", "Spin–orbit coupling changes r²SCAN's gap by under 0.02 eV."], "on_the_method": {"caveats": ["The numerical error is about ±0.07 eV, mostly from the basis."], "uncertainty_of_the_calculation": {"band gap": "0.07 eV"}}}, "run_times": {"this_calculation": ["G₀W₀@HSE06 quasiparticle energies with their ground state (48 atoms, 4 k-points, 1,532 bands, 100 eV screening cutoff): 79 s on 16 vCPUs (AMD EPYC).", "G₀W₀@HSE06 quasiparticle energies with their ground state (48 atoms, 12 k-points, 1,532 bands, 100 eV screening cutoff): 2.9 min on 60 vCPUs (AMD EPYC).", "G₀W₀@r²SCAN quasiparticle energies with their ground state (48 atoms, 2 k-points, 1,532 bands, 100 eV screening cutoff): 82 s on 4 vCPUs (Intel Xeon).", "G₀W₀@r²SCAN quasiparticle energies with their ground state, 2 runs (48 atoms, 2 k-points): 40 s (1,636 bands, 105 eV screening cutoff) and 1.7 min (3,068 bands, 165 eV screening cutoff) on 16 vCPUs (AMD EPYC).", "G₀W₀@r²SCAN quasiparticle energies with their ground state (48 atoms, 2 k-points, 5,913 bands, 260 eV screening cutoff): 3.5 min on 60 vCPUs (AMD EPYC).", "r²SCAN+rVV10 single point with band energies (48 atoms, 18 k-points, bands at 5 k-points): 7 s on 16 vCPUs (AMD EPYC).", "r²SCAN single point (48 atoms, 18 k-points): 41 s on 4 vCPUs (Intel Xeon).", "r²SCAN single point (48 atoms, 60 k-points): 14 s on 16 vCPUs (AMD EPYC).", "r²SCAN single point with band energies, 2 runs (48 atoms, 18 k-points): 10 s (bands at 4 k-points) and 29 s (bands at 48 k-points) on 16 vCPUs (AMD EPYC).", "r²SCAN+SOC single point with band energies (48 atoms, 18 k-points, with a search for the band edges over many further k-points): 76 s on 16 vCPUs (AMD EPYC).", "Together these used 8.1 vCPU-hours."]}}